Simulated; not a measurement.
{"formula": "GdBi2O4Cl", "space_group": "P4/mmm", "property": "vacancy", "of": {"defect": "Bi vacancy", "charge": 0}, "method": {"name": "r²SCAN supercell, relaxed in a fixed cell", "program": "dft", "known_error": "In 25 pure metals the vacancy's energy was 0.3 eV from the measured one on average and up to 1.1 eV off, and five vacancies other than O's in compounds with a gap were 0.2 to 1.1 eV too low; no alloy or metallic compound was checked, and of magnetic compounds only two oxides, whose O vacancies were 0.3 and 0.9 eV too high."}, "notes": ["It is in an antiferromagnetic supercell of 80 atoms that repeats every 12.3 Å.", "In the compound the chemical potential of Bi is at most its element's, and wherever it is lower, the vacancy costs less by as much.", "Only the neutral defect was calculated, though in a crystal with a gap a charged one may cost less.", "The values leave out spin–orbit coupling.", "The remaining notes are on the crystal's structure and ground state.", "The gap in r²SCAN is typically 20 to 30% too narrow, by our tests.", "With spin–orbit coupling a gap in r²SCAN is usually too narrow, so it needn't be nearer the real one than the gap without.", "r²SCAN can choose the wrong magnetic order, or give one to a crystal that really has none."], "structure": {"cell": {"a": 3.885, "c": 9.02}, "sites": [["Gd", "1a", 0, 0, 0], ["Bi", "2h", 0.5, 0.5, 0.2787], ["O", "4i", 0, 0.5, 0.157], ["Cl", "1b", 0, 0, 0.5]], "relaxed_in": "r²SCAN", "starting_structure": "a measured one from the Crystallography Open Database"}, "values": {"formation_energy_with_its_atom_put_in_its_element_eV": 6.12, "the_same_with_no_atom_moved_eV": 8.47, "element_as": "rhombohedral Bi (space group R-3m)", "change_of_net_moment_muB": 1.0}, "ground_state": {"method": "r²SCAN", "program": "dft", "energy_above_hull_meV_per_atom": 0, "magnetic_order": "antiferromagnetic"}, "notes_on_the_results": {"notes": ["Relaxing moves the nearest atoms: 4 O by between 0.75 Å inwards and 0.39 Å outwards. The distances that shorten by 0.4 Å or more, to under 3.6 Å, are 1 O–O from 2.75 to 1.33 Å, 2 O–O from 3.88 to 3.36 Å and 1 O–O from 3.95 to 3.49 Å.", "The crystal's gap in r²SCAN is 1.79 eV, and the vacancy leaves 1.0 electrons in it, about 0.5 eV above the valence band. Its empty levels lie down to about 0.2 eV under the conduction band, and further filled levels lie up to about 0.2 eV above the valence band.", "A learned potential (PET-OMat) gave DFT its first guess, and found no other low minimum by pushing the atoms around this vacancy. Three further starting structures for DFT had a new bond between two of the vacancy's anions, or one anion moved into the empty site. One of the first kind gave the lowest form. Also relaxed: the same site from a starting structure with bonded anions, 0.72 eV higher (its largest move is O's 1.30 Å, its shortest new contact is O–O at 1.32 Å and its highest filled level lies about 1.1 eV above the valence band); the same site from its first guess, 1.19 eV higher (its largest move is O's 0.41 Å); the same site from a starting structure with an anion in the empty site, 2.11 eV higher (its largest move is O's 2.78 Å and its shortest new contact is O–O at 2.06 Å)."]}, "run_times": {"this_property": ["The learned potential PET-OMat, relaxations of a supercell with a vacancy (79 atoms, 1 defect position): 55 s on 16 vCPUs (AMD EPYC).", "r²SCAN relaxation in a fixed cell, 6 runs (9 k-points, spin-polarised): from 72 s (80 atoms, 5 steps) to 4.9 min (79 atoms, 10 steps) on 16 vCPUs (AMD EPYC), summing to 20 min.", "r²SCAN single point, 5 runs (79 atoms, spin-polarised): from 71 s (9 k-points) to 3.2 min (16 k-points) on 16 vCPUs (AMD EPYC), summing to 10 min.", "r²SCAN single point, 2 runs (16 atoms, spin-polarised): 15 s (45 k-points) and 18 s (80 k-points) on 4 vCPUs (AMD EPYC).", "Together these used 8.3 vCPU-hours.", "Its runs, timed or not, include those on the perfect crystal, but not any shared ones behind its element's energy."]}}